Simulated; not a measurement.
{"formula": "Cs3LaEr2Se6", "space_group": "C2/m", "property": "effective masses", "method": {"name": "r²SCAN+rVV10 without spin–orbit coupling or phonons, as the bare bands' conductivity masses, averaged over each edge's carriers at 300 K", "program": "Our DFT code and BoltzTraP2 26.3.1", "known_error": "We have no test with 4f electrons in the core, and in our tests against HSE06 with spin–orbit coupling, r²SCAN's mean masses were 8% off for the electrons of 12 semiconductors and 13% off for the holes of nine, which were mostly too light."}, "notes": ["A carrier's mass is the harmonic mean over directions.", "The distance to the next band is the least at one k-point, among the states within 0.1 eV of the edge.", "Real 4f levels, which are left out, can lie within the gap, and then take the place of a band edge.", "Coordinates of k are in the reciprocal axes of the conventional cell.", "The remaining notes are on the crystal's structure and ground state.", "Er is calculated as trivalent, with its 4f electrons held in the core, so their moment and levels are left out. Its PAW file is pslibrary's, regenerated with an added f projector that was set by agreement with VASP.", "The gap in r²SCAN+rVV10 is usually too narrow, but the 4f levels that are left out, above all Pr's and Tb's, can really lie inside a wide gap, and make the real one narrower still."], "values": {"electron_mass_mₑ": 0.5, "electron_masses_by_direction_mₑ": {"along b": 0.47, "at 6° from a": 0.48, "at 6° from the normal to the ab plane": 0.58}, "electron_density_of_states_mass_mₑ": 1.2, "effective_density_of_conduction_states_at_300_K_per_cm3": 3.3e+19, "conduction_bottom_at": "zone-boundary point k = (0, 1, 0)", "distance_to_the_next_conduction_band_eV": 0.46, "hole_mass_mₑ": 0.91, "hole_masses_by_direction_mₑ": {"along a": 0.65, "along b": 0.66, "normal to the ab plane": 4.2}, "hole_density_of_states_mass_mₑ": 1.6, "effective_density_of_valence_states_at_300_K_per_cm3": 5.3e+19, "valence_top_at": "Γ", "distance_to_the_next_valence_band_eV": 0.0}, "structure": {"cell": {"a": 7.384, "b": 12.785, "c": 8.669, "beta": 106.51}, "sites": [["Cs", "2a", 0, 0, 0], ["Cs", "4g", 0, 0.3368, 0], ["La", "2d", 0, 0.5, 0.5], ["Er", "4h", 0, 0.167, 0.5], ["Se", "4i", 0.2141, 0, 0.6865], ["Se", "8j", 0.2369, 0.3259, 0.6881]], "relaxed_in": "r²SCAN+rVV10", "starting_structure": "a calculated one from the Alexandria database"}, "ground_state": {"method": "r²SCAN+rVV10", "program": "our DFT code", "energy_above_hull_meV_per_atom": 8, "magnetic_order_without_4f_moments": "none"}, "notes_on_the_results": {"notes": ["Two bands meet at the valence top, to within 5 meV."]}, "run_times": {"this_property": ["Our DFT code, r²SCAN+rVV10 single point with band energies, 6 runs (12 atoms, 3×3×3 k-mesh): from 11 s (bands at 258 k-points) to 43 s (bands at 320 k-points) on 16 vCPUs, summing to 2.7 min.", "BoltzTraP2, band interpolation and Boltzmann transport (12 atoms, 6 bands, 626 irreducible k-points): 31 s on 4 vCPUs (AMD EPYC).", "Together these used 46 vCPU-minutes."]}}